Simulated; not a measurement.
{"formula": "MoO2(OH)2·H2O", "space_group": "Pc", "property": "effective masses", "method": {"name": "r²SCAN+rVV10 without spin–orbit coupling or phonons, as the bare bands' conductivity masses, averaged over each edge's carriers at 300 K", "program": "The DFT code and BoltzTraP2 26.3.1", "known_error": "We have no test on bands as narrow as its holes', whose masses depend strongly on the functional, and whose real carriers often hop as small polarons, while in our tests the electrons' masses of 12 semiconductors were 8% off HSE06's."}, "notes": ["The layers lie in the bc plane.", "A carrier's mass is the harmonic mean over directions.", "The distance to the next band is the least at one k-point, among the states within 0.1 eV of the edge.", "Values are capped at 50 mₑ. A heavier mass is only rough, and the interpolation's noise can make it far too light.", "Coordinates of k are in the reciprocal axes of the conventional cell.", "The remaining notes are on the crystal's structure and ground state.", "The gap in r²SCAN+rVV10 is typically 20 to 30% too narrow, by our tests."], "caution": "The crystal's structure or ground state is in some doubt; see the notes after the results.", "structure": {"cell": {"a": 6.501, "b": 3.972, "c": 7.843, "beta": 103.36}, "sites": [["Mo", "2a", 0, 0.0473, 0], ["O", "2a", 0.0082, 0.479, 0.026], ["O", "2a", 0.2876, 0.037, 0.5986], ["O", "2a", 0.548, 0.4636, 0.1917], ["O", "2a", 0.7117, 0.079, 0.4832], ["O", "2a", 0.9881, 0.005, 0.7777], ["H", "2a", 0.3838, 0.1658, 0.1232], ["H", "2a", 0.4473, 0.3593, 0.7043], ["H", "2a", 0.6128, 0.3681, 0.307], ["H", "2a", 0.6777, 0.2232, 0.5746]], "relaxed_in": "r²SCAN+rVV10", "starting_structure": "a calculated one from the Alexandria database"}, "values": {"electron_mass_mₑ": 1.4, "electron_masses_by_direction_mₑ": {"along c": 0.6, "along b": 2.1, "normal to the bc plane": "over 50"}, "electron_mass_within_layers_mₑ": 0.93, "electron_density_of_states_mass_mₑ": 3.8, "effective_density_of_conduction_states_at_300_K_per_cm3": 1.9e+20, "conduction_bottom_at": "near k = (0, 0.05, 0)", "distance_to_the_next_conduction_band_eV": 0.68, "hole_mass_mₑ": 4.9, "hole_masses_by_direction_mₑ": {"at 2° from c": 2.2, "along b": 11, "at 2° from the normal to the bc plane": 16}, "hole_mass_within_layers_mₑ": 3.7, "hole_density_of_states_mass_mₑ": 10, "effective_density_of_valence_states_at_300_K_per_cm3": 8.1e+20, "valence_top_at": "zone-boundary point k = (0.5, 0.5, 0)", "distance_to_the_next_valence_band_eV": 0.0}, "ground_state": {"method": "r²SCAN+rVV10", "program": "dft", "energy_above_hull_meV_per_atom": 50, "magnetic_order": "none"}, "notes_on_the_results": {"notes": ["Electrons, whose edge lies at a point near k = (0, 0.05, 0): 0.60 mₑ along c, 2.10 along b and 64 normal to the bc plane, with a harmonic mean of 1.39. Within the layers the mass runs from 0.60 mₑ along c to 2.10 along b, with a harmonic mean of 0.93. Their density-of-states mass, with all bands and valleys, is 3.83 mₑ. At the edge's own wavevector, the next band lies 0.78 eV higher. Among the states within 0.1 eV of the edge, that vertical distance falls to about 0.68 eV.", "The remaining notes are on the crystal's structure and ground state.", "The crystal lies 50 meV per atom above another structure of this formula, one from the Materials Project in space group P2_1/c."]}, "run_times": {"this_property": ["r²SCAN+rVV10 single point with band energies, 5 runs (20 atoms, 48 k-points): from 8 s (bands at 84 k-points) to 24 s (bands at 320 k-points) on 16 vCPUs (Intel Xeon), summing to 69 s.", "r²SCAN+rVV10 single point with band energies (20 atoms, 48 k-points, bands at 1 k-point): 13 s on 4 vCPUs (Intel Xeon).", "BoltzTraP2, band interpolation and Boltzmann transport (20 atoms, 5 bands, 606 irreducible k-points): 10 s on 4 vCPUs (AMD EPYC).", "Together these used 20 vCPU-minutes."]}}